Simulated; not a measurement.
{"fragment": "NiCl", "formula": "NiCl", "covered_by": "I*, 6 in the cell, or 5.7 a nm²", "face": "δ-Ni₂Si(100)", "about": "Part of a network of reactions for the thermal atomic layer deposition of Ni2Si on itself. The slab was cut from the crystal at rev-vdW-DF2's lattice (a = 5.016, b = 3.715, c = 7.040 Å), and is 6.9 Å thick, with its lowest 44% of atoms held and Ni outermost. In rev-vdW-DF2 it had the lowest surface energy, by only 1 to 3%, of 57 endings of 9 low-index faces that aren't polar, each in its smallest cell, at chemical potentials midway between those of the film's equilibria with its two neighbouring solids. In rev-vdW-DF2's tests of this slab with Cl, CO and an adatom, a finer k-mesh than the energies' moved an energy of adsorption by up to 0.007 eV (0.5%), a wider cell (where the site was the same) by 0.009 eV (0.7%), and more held layers by 0.07 eV (5.0%), where the percentages are of those energies' mean size. The film is taken to be this form of the crystal, though it may grow in another, or be amorphous.", "method": "Plane-wave PAW DFT in our DFT code. rev-vdW-DF2 made the structures and vibrations, from starts that learned potentials proposed, and r²SCAN+rVV10, optB88-vdW and RPBE are single points on those structures. optB88-vdW is close kin to rev-vdW-DF2, so their agreement shows little. RPBE has no dispersion, so it binds large fragments too weakly, to the slab and to each other. A star marks what is adsorbed. Energies are electronic, with no zero-point energy unless they say so. PET-MAD ran with D3 dispersion. The slab is Ni48Si24, with its lowest 32 atoms held, in a cell of 1.05 nm² by 22.5 Å, with a dipole correction. Its k-mesh is 2×2 shifted for structures and 3×3 for energies, which are extrapolated from a Gaussian smearing of 0.2 eV. Each energy had a search for lower electronic states. rev-vdW-DF2's also tested for a magnet, and the other methods have spin only where it found one. In a bond or a structure the slab's atoms are marked (s) and the layer's (l), and z is from the slab's highest atom under the layer alone. Atoms count as bonded within 1.22 times the sum of their covalent radii plus 0.1 Å, and hollows of different stacking aren't told apart. Wavenumbers are with the slab held still, so by the reduced mass the stretch of a bond to one of its atoms is too low, by up to about half where that atom is much the lighter. The layer is held still too, so the stretch of a heavy atom's bond to one of its light atoms can be several times too low. The layer's copies are spectators, and whatever the equation names is added to them. Every structure has that same count, which stay whole on the slab but are arranged anew, and its energy is taken against the layer alone, as its own search arranged it, which needn't be the lowest way. What is added can squeeze the spectators into the rest of a small cell, which can cost more than on a wide face at this coverage. Only a metal atom that is added, bare or in a complex, may bond to spectators, and not if one of its ligands is their like. Any other bond to one counts as another species, and so as another step. Whether such a layer would form, or last at a process's temperature, isn't tested here.", "the_layer_alone_in_rev-vdW-DF2": {"copies_by_their_bonds": {"I to 1 Ni and 1 Si": 4, "I to 2 Ni": 2}}, "known_errors": ["Against 9 binding energies of H, O and small molecules on Ru, Rh and Ir, derived from measurements, the mean absolute error was 0.33 eV (29% of the mean size) in rev-vdW-DF2, 0.49 (43%) in r²SCAN+rVV10, 0.33 (29%) in optB88-vdW and 0.29 (25%) in RPBE. In rev-vdW-DF2, all of them were too strong. RPBE's error is mostly that of NH₃ and two alkanes, which it binds too weakly or not at all. In rev-vdW-DF2, 7 differences between them of over 0.2 eV (0.61 on average) were 25% off, and 100% had the right sign. So rev-vdW-DF2 missed our pass mark (0.2 eV and 25%, with differences under 50% off and 85% right in sign). Trends between faces are barely tested. No measured case had a halogen, a precursor or a large ligand, or was on Mo or a compound.", "In all 26 whole reactions that were checked against tabulated enthalpies (of metal halides, carbonyls and RuO₄), all four methods put the way from the gaseous precursor to the film too far uphill, by a mean 1.6 to 1.9 eV a molecule (47% to 57% of the mean size). Their spread doesn't show this error, and how it's shared among the steps is unknown.", "That check is of clean faces. Among spectators only two values were checked, water's binding among O on Ru and CO's barrier to burning among O on Rh (with 0.44 of a layer, against the measured 0.5), and the mean absolute error was 0.18 eV (20% of the mean size) in rev-vdW-DF2, 0.33 (37%) in r²SCAN+rVV10, 0.18 (21%) in optB88-vdW and 0.27 (30%) in RPBE. These are too few for a pass.", "A lower arrangement may exist. A fragment that is no step's reactant has seldom had such a start.", "Of 161 random states and tops on covered faces, a search twice as long from another seed found one lower by over 0.1 eV for 29 (18%), by 1.12 eV at most, and only a higher one for 25. It found one for 1 of the 2 that had none.", "In 14 random cases with no spin in the narrower cells, VASP's r²SCAN+rVV10 gave the saddles' heights over their two ends within 0.008 eV of this program's on average (1.0% of their mean size), and 0.04 eV at worst."], "search": "The learned potential PET-MAD relaxed 64 starts, and then 32 changes to the lowest. Some were set aside, as it broke up (12 starts). Another learned potential relaxed the lowest again. DFT relaxed 5 of the proposed structures.", "reaction": "Ni(solid) + HCl(g) → NiCl* + 0.5 H2(g)", "its_energy_eV": {"covered": {"rev-vdW-DF2": -1.53, "r²SCAN+rVV10": -1.65, "optB88-vdW": -1.45, "RPBE": -0.71, "range": "0.94 eV, 70% of their mean size (0.20 eV without RPBE)", "signs": "agree"}, "clean": {"rev-vdW-DF2": -1.35, "r²SCAN+rVV10": -1.45, "optB88-vdW": -1.34, "RPBE": -1.02}}, "rise_from_the_clean_face_eV": {"rev-vdW-DF2": -0.18, "r²SCAN+rVV10": -0.2, "optB88-vdW": -0.12, "RPBE": 0.31, "range": "0.51 eV, 252% of their mean size (0.08 eV without RPBE)", "signs": "differ, but only by RPBE's"}, "in_rev-vdW-DF2": {"bonded": "Ni to 4 Ni and 2 Si; Cl to 1 Ni; Ni to a spectator's I (×2)", "bonded_on_the_clean_face": "Ni to 2 Ni and 2 Si; Cl to 2 Ni", "bonds_to_the_slab_Å": {"Ni1–Si(s)": [2.33, 2.35], "Ni1–Ni(s)": [2.57, 2.65, 2.73, 2.74], "Cl2–Ni(s)": [2.23]}, "own_bonds_Å": {"Ni1–Cl2": 2.42}, "bader_charge_e": -0.36, "bader_charges_e": {"Ni1": 0.14, "Cl2": -0.51}, "work_function_eV": {"the_layer_alone": 5.16, "with_it": 5.14}, "wavenumbers_cm-1": "105 123 152 165 193 248", "to_the_nearest_spectators_Å": ["Ni1–I(l) 2.62", "Ni1–I(l) 2.70", "Cl2–I(l) 3.80"], "structure_Å": "Ni1 0.00 0.00 0.53; Cl2 0.42 -2.06 1.71; Ni(s) -0.51 -0.55 -1.93; Ni(s) 1.23 1.29 -1.44; Si(s) 1.71 -0.89 -0.82; Si(s) -0.98 1.65 -0.80; Ni(s) 0.12 -2.55 -0.45; Ni(s) -2.54 -0.02 -0.48; I(l) 1.54 1.62 1.90; I(l) -2.25 0.37 1.98; I(l) 4.10 -1.10 1.76"}, "run_times": ["a search for a fragment's layers with the learned potential PET-MAD (82 atoms): 1,012 s on 16 vCPUs (AMD EPYC).", "anneals by molecular dynamics, and relaxations with a learned potential, and not DFT (78 atoms): 115 s on one shared H100.", "relaxations with a learned potential, and not DFT, 2 runs (78 to 80 atoms): 1 s each on one shared H100.", "rev-vdW-DF2 relaxation of a slab in our DFT code, 10 runs (78 to 80 atoms): 66 to 196 s each on 16 vCPUs (AMD EPYC, Intel Xeon).", "rev-vdW-DF2 single point on a slab in our DFT code, with a search for lower electronic states, 3 runs (78 to 80 atoms): 29 to 365 s each on 16 vCPUs (AMD EPYC, Intel Xeon).", "a search for a fragment's poses with the learned potential PET-MAD (74 atoms): 105 s on 16 vCPUs (AMD EPYC).", "a search for a fragment's poses among spectators with the learned potential PET-MAD (80 atoms): 385 s on 16 vCPUs (Intel Xeon).", "r²SCAN+rVV10 single point on a slab in our DFT code, with a search for lower electronic states, 2 runs (78 to 80 atoms): 119 to 155 s each on 16 vCPUs (AMD EPYC).", "optB88-vdW single point on a slab in our DFT code, with a search for lower electronic states, 2 runs (78 to 80 atoms): 45 to 72 s each on 16 vCPUs (AMD EPYC).", "RPBE single point on a slab in our DFT code, with a search for lower electronic states, 2 runs (78 to 80 atoms): 54 to 60 s each on 16 vCPUs (AMD EPYC, Intel Xeon).", "rev-vdW-DF2 force constants of an adsorbate by finite differences in our DFT code (80 atoms): 219 s on 16 vCPUs (Intel Xeon)."]}